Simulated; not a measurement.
{"formula": "Sr4HgI8", "space_group": "Cm", "property": "Bader charges", "method": {"name": "r²SCAN+rVV10, with Bader's analysis of the density", "program": "our DFT code", "known_error": "In our tests on over 100 crystals, our DFT code's and VASP's mean charges of an element differed by 0.01 e in the median, and by about 0.3 e at most, in perchlorates, where our DFT code's match a calculation with all the electrons."}, "notes": ["A Bader charge is not an oxidation state: in a salt it's usually smaller, and in an alloy it also counts how the atoms share the space.", "Our own script averages the atoms' charges, and gives any maximum of the density on a bond between two like atoms of a non-metal or metalloid to those atoms.", "The values leave out spin–orbit coupling.", "The remaining notes are on the crystal's structure and ground state.", "The gap of a halide in r²SCAN+rVV10 is typically 25 to 35% too narrow, by our tests."], "structure": {"cell": {"a": 22.19, "b": 4.765, "c": 14.889, "beta": 128.66}, "sites": [["Sr", "2a", 0, 0, 0], ["Sr", "2a", 0.1965, 0, 0.7173], ["Sr", "2a", 0.4825, 0, 0.6257], ["Sr", "2a", 0.6791, 0, 0.343], ["Hg", "2a", 0.3123, 0, 0.1429], ["I", "2a", 0.0099, 0, 0.5037], ["I", "2a", 0.0527, 0, 0.2606], ["I", "2a", 0.2999, 0, 0.4029], ["I", "2a", 0.3792, 0, 0.9405], ["I", "2a", 0.6267, 0, 0.0824], ["I", "2a", 0.669, 0, 0.8392], ["I", "2a", 0.7233, 0, 0.5966], ["I", "2a", 0.9562, 0, 0.7468]], "relaxed_in": "r²SCAN+rVV10", "starting_structure": "a calculated one from the Alexandria database"}, "values": {"mean_charges_e": {"Sr": 1.55, "Hg": -0.01, "I": -0.77}, "mean_basin_volumes_Å3": {"Sr": 20.5, "Hg": 54.0, "I": 57.0}}, "ground_state": {"method": "r²SCAN+rVV10", "program": "our DFT code", "energy_above_hull_meV_per_atom": 63, "magnetic_order": "none"}, "notes_on_the_results": {"notes": ["The basins leave out 4% of the cell, where the density is under 0.001 electrons per bohr³."]}, "run_times": {"this_property": ["Our DFT code, r²SCAN+rVV10 single point with Bader charges (13 atoms, 81 k-points): 41 s on 16 vCPUs (Intel Xeon)."]}}